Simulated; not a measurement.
{"formula": "Na2CuSi4O10", "space_group": "P-1", "property": "a calculation that gave no result", "of": {"calculation": "magnetocrystalline anisotropy", "settings": {"functional": "r2SCAN", "self-consistent": false}}, "method": {"name": "magnetocrystalline anisotropy, for the crystal as relaxed in r²SCAN+U (U = 3 eV on Cu)", "program": "dft"}, "notes": ["The remaining notes are on the crystal's structure and ground state.", "In our tests on ten oxides and oxychlorides of divalent Cu, the gap in r²SCAN with a U missed measured ones by 0.4 eV on average, and was from 1.0 too narrow to 0.4 too wide.", "r²SCAN+U can choose the wrong magnetic order, or give one to a crystal that really has none."], "caution": "The crystal's structure or ground state is in some doubt; see the notes after the results.", "structure": {"cell": {"a": 6.936, "b": 7.604, "c": 9.738, "alpha": 105.68, "beta": 98.63, "gamma": 115.1}, "sites": [["Na", "2i", 0.1864, 0.2762, 0.0241], ["Na", "2i", 0.1839, 0.6425, 0.4207], ["Cu", "2i", 0.3153, 0.362, 0.5734], ["Si", "2i", 0.0643, 0.8713, 0.7509], ["Si", "2i", 0.2752, 0.6457, 0.8535], ["Si", "2i", 0.3552, 0.1075, 0.2643], ["Si", "2i", 0.4554, 0.7485, 0.1917], ["O", "2i", 0.0356, 0.2772, 0.4197], ["O", "2i", 0.101, 0.0514, 0.1808], ["O", "2i", 0.1106, 0.7509, 0.8591], ["O", "2i", 0.1664, 0.4328, 0.7154], ["O", "2i", 0.2907, 0.093, 0.797], ["O", "2i", 0.319, 0.6133, 0.0124], ["O", "2i", 0.343, 0.8875, 0.2629], ["O", "2i", 0.4309, 0.582, 0.2662], ["O", "2i", 0.4619, 0.2803, 0.4284], ["O", "2i", 0.4854, 0.177, 0.1458]], "relaxed_in": "r²SCAN+U (U = 3 eV on Cu)", "starting_structure": "a measured one from the Crystallography Open Database"}, "ground_state": {"method": "r²SCAN+U", "program": "dft", "energy_above_hull_meV_per_atom": 2, "magnetic_order": "antiferromagnetic", "kind_of_order_is_decided_in_this_method": false}, "notes_on_the_results": {"notes": ["The anisotropy is not settled, since second variation couldn't be solved, and self-consistent runs alone aren't made for an order of so low a symmetry. The finest k-mesh has 24 points, with a smearing of 0.05 eV.", "The remaining notes are on the crystal's structure and ground state.", "The magnetic order is undecided, since the lowest states are too close to rank with confidence.", "The gap depends on the order: in r²SCAN+U and on the same k-points, another state, with a net moment of 1.0 μB per formula unit, has a gap that is 0.06 eV narrower."]}, "run_times": {"this_calculation": ["r²SCAN single point with force-theorem magnetic anisotropy, stopped by an error (34 atoms, 24 k-points, spin-polarised): 1.8 min on 16 vCPUs (AMD EPYC).", "r²SCAN single point (34 atoms, 24 k-points, spin-polarised): 45 s on 16 vCPUs (AMD EPYC).", "pymatgen, Ewald sums of magnetic dipoles: 1 s on 4 vCPUs (AMD EPYC).", "Together these used 40 vCPU-minutes."]}}